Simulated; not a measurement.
{"formula": "Ti2CoIn", "space_group": "P4/mmm", "property": "relaxed structure and formation energy", "method": {"name": "r²SCAN", "program": "dft", "known_error": "On magnetic metals in our tests, it missed measured formation enthalpies by 0.08 eV per atom and volumes by 2% on average. Its competing phases and elements may have used any of our builds. Put on one zero, their energies agreed within 0.13 meV per atom in nine of ten, but about one magnetic run in fifty ended in another state."}, "notes": ["A learned potential took the relaxation's first steps, and DFT finished it. No distortion of lower symmetry was looked for, except any that an order of spins or orbitals brings, so the crystal may be unstable against one.", "The hull is built from a list of measured and predicted phases of these elements, in the same method. Most of those were relaxed by a learned potential and then loosely by DFT, which in a few left the potential's cell as it was.", "In our tests the cohesive energies of 22 transition metals missed by 0.4 eV per atom on average, and a compound carries its elements' errors in proportion.", "The states at the Fermi level are averaged over about 0.1 eV.", "The formation energy is relative to ω-Ti (lower in r²SCAN than its usual form), ferromagnetic fcc Co (lower in r²SCAN than its usual form) and tetragonal In.", "r²SCAN puts the magnetic metals Cr, Fe and Co too low in energy beside many of their compounds, so one that has been made can seem unstable, most of all where that element is among its competing phases. In our tests, the formation energies of CoSb, Co₂P, Zr₂Co, HfCo₂, FeGe, FeSi and Cr₃Si lay about 0.1 to 0.2 eV per atom above measured ones, but those of Pt's alloys with Cr or Fe (CrPt₃, FePt, FePt₃ and Fe₃Pt) lay about as far below.", "r²SCAN can give a metal moments that are too large, or that the real one lacks, and can choose the wrong order."], "caution": "Some of these results are doubtful; see the notes after them.", "structure": {"cell": {"a": 3.19, "c": 6.449}, "sites": [["Ti", "2g", 0, 0, 0.2103], ["Co", "1c", 0.5, 0.5, 0], ["In", "1d", 0.5, 0.5, 0.5]], "relaxed_in": "r²SCAN", "before_relaxation": {"source": "a calculated one from the Alexandria database", "space_group": "P4/mmm", "cell": {"a": 2.909, "c": 7.686}, "sites": [["Ti", "2g", 0, 0, 0.2024], ["Co", "1c", 0.5, 0.5, 0], ["In", "1d", 0.5, 0.5, 0.5]]}}, "values": {"formation_energy_eV_per_atom": -0.272, "energy_above_hull_meV_per_atom": 63, "cohesive_energy_eV_per_atom": 4.4, "band_gap_eV": 0.0, "states_at_fermi_level_per_eV_per_atom": 0.41, "unenhanced_sommerfeld_coefficient_mJ_per_K2_per_mol_of_atoms": 0.96, "density_g_per_cm3": 6.82, "volume_Å3_per_atom": 16.41, "magnetic_order": "antiferromagnetic", "kind_of_order_is_decided_in_this_method": true, "net_moment_μB_per_formula_unit": 0.0, "dimensions_of_bonding": 3, "is_polar": false, "nearest_neighbours_Å": {"Ti–Co": 2.63, "Ti–In": 2.93}, "neighbours": {"Ti": "4 Co at 2.63 Å, 5 Ti (1 at 2.71 and 4 at 3.19 Å) and 4 In at 2.93 Å", "Co": "8 Ti at 2.63 Å, 4 Co at 3.19 Å and 2 In at 3.22 Å", "In": "8 Ti at 2.93 Å, 4 In at 3.19 Å and 2 Co at 3.22 Å"}, "lowest_mixture_of_other_formulas": [{"formula": "TiCo", "space_group": "Pm-3m", "share_of_atoms": 0.5, "formation_energy_eV_per_atom": -0.408, "structure_is_from": "the Materials Project"}, {"formula": "TiIn", "space_group": "P4/mmm", "share_of_atoms": 0.5, "formation_energy_eV_per_atom": -0.263, "structure_is_from": "the Materials Project"}], "energy_above_that_mixture_meV_per_atom": 63}, "notes_on_the_results": {"notes": ["The crystal's relaxation moved far from the starting structure.", "Another structure of this formula, one from Alexandria in space group C2/m, lies 21 meV per atom above the crystal."]}, "run_times": {"relaxation_and_ground_state": ["The learned potential PET-OMat, first guess at the structure, which DFT may not use (4 atoms): 13 s on 4 vCPUs (AMD EPYC).", "r²SCAN single point, 25 runs: from 8 s (4 atoms, 648 k-points, light settings) to 75 s (8 atoms, 400 k-points, spin-polarised, light settings) on 4 vCPUs (Intel Xeon), summing to 11 min.", "r²SCAN single point, 3 runs (spin-polarised): from 15 s (16 atoms, 250 k-points, light settings) to 25 s (8 atoms, 1,734 k-points) on 16 vCPUs (Intel Xeon), summing to 64 s.", "r²SCAN relaxation, 2 runs (4 atoms, spin-polarised): 30 s (576 k-points, 4 steps) and 42 s (588 k-points, 10 steps) on 4 vCPUs (Intel Xeon).", "r²SCAN relaxation, 3 runs (spin-polarised): from 24 s (8 atoms, 288 k-points, 9 steps) to 30 s (4 atoms, 3,468 k-points, 5 steps) on 16 vCPUs (Intel Xeon), summing to 83 s.", "r²SCAN single point with band energies (8 atoms, 1,734 k-points, bands at 175 k-points, spin-polarised): 16 s on 16 vCPUs (Intel Xeon).", "Together these used 92 vCPU-minutes."]}}